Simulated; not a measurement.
{"formula": "BaGaSnH", "space_group": "P3m1", "property": "point defect", "of": {"defect": "Sn vacancy"}, "method": {"name": "r²SCAN supercell at one k-point, searched from several starting structures in PBEsol, corrected for its size, and set against HSE06's band edges", "program": "VASP 6.6.1, with our DFT code for the band edges and the permittivity, and pydefect 0.10.1 for the correction", "known_error": "Seven anion vacancies' levels were 0.6 eV from measured ones on average; formation energies were 0.5 eV off for Schottky and Frenkel pairs, nearly all in halides, and a like calculation of neutral oxygen vacancies was 0.8 eV off."}, "notes": ["Charges from +4 to −2 were calculated, in a supercell of 48 atoms whose images lie 10.6 Å apart. There, at one mean-value k-point, away from Γ, VASP relaxed 22 defect structures with PBEsol, and then, with r²SCAN, the best at each charge that the defect held. A relaxation stops, often at its first step in the second functional, once it is predicted to gain under 4 meV more in the first or 8 meV in the second, and that gain is counted. One that runs out of steps may have up to 50 meV left. The size correction (after Kumagai and Oba) uses a static permittivity of 16 to 22 by axis. Across a direct gap of only 0.55 eV that permittivity may be too large, and so the correction too small.", "The remaining notes are on the crystal's structure and ground state.", "With spin–orbit coupling a gap in r²SCAN is usually too narrow, so it needn't be nearer the real one than the gap without."], "caution": "Some of these results are doubtful; see the notes after them.", "values": {"host_band_gap_eV": 0.82, "stable_charges": [1, 0, -1, -2], "transition_levels": [{"charges": "+1/0", "above_valence_band_eV": 0.06, "below_conduction_band_eV": 0.76}, {"charges": "0/-1", "above_valence_band_eV": 0.36, "below_conduction_band_eV": 0.46}, {"charges": "-1/-2", "above_valence_band_eV": 0.55, "below_conduction_band_eV": 0.27}], "formation_energy_with_fermi_level_at_valence_band_top_eV": {"+4": 2.9, "+3": 2.56, "+2": 2.06, "+1": 2.03, "0": 2.09, "-1": 2.45, "-2": 3.0}, "formation_energy_with_fermi_level_in_mid_gap_eV": 2.04, "growth_for_these_energies": {"chemical_potentials_from_elements_at_0_K_eV": {"Sn": -0.46}, "in_equilibrium_with": ["solid BaGa₄ from the Materials Project", "solid BaSn from the Materials Project", "solid BaGaSn (structure by analogy)"]}, "opposite_growth": {"chemical_potentials_from_elements_at_0_K_eV": {"Sn": -0.36}, "in_equilibrium_with": ["solid BaSn₂ from the Materials Project", "solid BaGa₄ from the Materials Project", "solid BaGaSn (structure by analogy)"], "adds_to_formation_energy_eV": 0.09}, "unpaired_electrons": {"+1": 1, "0": null, "-1": 1, "-2": 0}, "capture_of_a_carrier": {"charge_before": 0, "captures": "electron", "zero_phonon_line_eV": 0.46, "relaxation_energy_eV": 0.34, "mean_phonon_energy_meV": 23, "huang_rhys_factor": 14.7, "classical_barrier_to_nonradiative_capture_eV": 0.01, "emission_peak_if_radiative_eV": null, "emission_width_at_300_K_eV": null}}, "structure": {"cell": {"a": 4.561, "c": 5.387}, "sites": [["Ba", "1a", 0, 0, 0], ["Ga", "1b", "1/3", "2/3", 0.4172], ["Sn", "1c", "2/3", "1/3", 0.5419], ["H", "1b", "1/3", "2/3", 0.0985]], "relaxed_in": "r²SCAN", "starting_structure": "a calculated one from the Materials Project"}, "ground_state": {"method": "r²SCAN", "program": "our DFT code", "energy_above_hull_meV_per_atom": 0, "magnetic_order": "none"}, "notes_on_the_results": {"notes": ["Aligned by the mean electrostatic potential, HSE06's valence-band top lies 0.12 eV below r²SCAN's, and its conduction-band bottom 0.20 eV above r²SCAN's, whose gap is 0.50 eV with the supercell's settings. These values leave out spin–orbit coupling, which narrows the ground state's gap by 0.13 eV. Unless it is said below, a deep level stays put while those edges move, so its depth changes by that edge's shift.", "At a charge of +1, with one unpaired electron and 33% of the atoms' spin on one Ga, one H atom nearby moves 1.4 Å towards the site, and then has 1 Ga at 1.63 Å. At a charge of 0, its 3 nearest Ga (at first 2.72 Å away) move by up to 0.3 Å outwards and 0.4 Å inwards. At a charge of −1, with one unpaired electron and 32% of the atoms' spin on one Ga, its 3 nearest Ga (at first 2.72 Å away) move by 0.1 to 0.4 Å inwards. At a charge of −2, its 3 nearest Ga (at first 2.72 Å away) move about 0.35 Å inwards.", "At a charge of +2 it or the atoms near it can rearrange, but the best such structure that was found misses being stable by 0.03 eV where it comes nearest: one H atom nearby moves 1.6 Å towards the site, and then has 1 Ga at 1.62 Å, while one other H atom moves 1.2 Å towards the site.", "By these energies the crystal can't form from H₂ at 1000 K and 1 bar (−0.71 eV for H), so the growth that needs the least of that gas is taken, whether or not it is the best.", "At a charge of 0 the defect can capture an electron from the conduction-band bottom, which frees 0.46 eV. The atoms then move, by 4.7 amu^½ Å in mass-weighted distance, and give 0.34 eV to phonons, so the emission peaks at 0.12 eV. Of that relaxation, 0.03 eV is the correction for the cell's size, mostly for the ions' polarisation beyond it. The motion and its forces are only those within the cell. By the forces that set off that motion, the phonons' mean energy is 23 meV, and so the Huang–Rhys factor is 15. That makes the band 0.21 eV wide at half its height in the cold, and 0.32 eV at 300 K. The two states' parabolas cross 0.01 eV up, which is the classical barrier to capture without light. Any error in HSE06's gap passes into these energies. Stiff modes rule the phonons' mean energy, so the Huang–Rhys factor is a lower bound. By these energies so much of what the capture frees goes to phonons that it would hardly give light, so its peak and width are only for information. In our tests in GaN, this method's emission peaks were 0.15 to 0.9 eV too low.", "The spin isn't settled, since with two unpaired electrons the charge of 0 lies only about 0.13 eV higher than with none. That near the conduction-band bottom, and at so high a charge, (−1/−2) may not lie in the gap at all, given the error of the correction for the cell's size.", "At a charge of +4 and +3, where it isn't stable, the last carriers may be the band's own, which only so small a cell holds near the defect. The level (+1/0) lies inside r²SCAN's own valence band, and would leave the gap if it moved with that edge to HSE06's. The level (+1/0) lies so near the valence-band top that the charge +1 may not be stable. The charge −1 is stable by only 0.09 eV, which is within this method's error, so it may not be stable at all. Each charge's spin was chosen at a k-point that splits degenerate levels, and in PBEsol unless another came close there, so a higher one may be the true one. Only the nearest neighbours are listed, so longer bonds may be left out.", "The remaining notes are on the crystal's structure and ground state.", "At its size, the gap in r²SCAN is typically 20 to 40% too narrow, by our tests, and can be under half the real one."]}, "run_times": {"this_property": ["Our DFT code, r²SCAN single point (4 atoms, 5×5×5 k-mesh): 6 s on 4 vCPUs (Intel Xeon).", "Our DFT code, HSE06 single point (4 atoms, 144 k-points): 18 s on 16 vCPUs (Intel Xeon).", "Our DFT code, r²SCAN single point with band energies (4 atoms, 243 k-points, bands at 4 k-points): 8 s on 4 vCPUs (Intel Xeon).", "Our DFT code, r²SCAN DFPT Γ-point phonons, permittivity and Born charges with their ground state (4 atoms, 448 k-points, 1,183-point k-mesh for the density and further k-points of its own for the field's response): 34 s on 16 vCPUs (AMD EPYC).", "pydefect, finite-size charge corrections, 25 runs: 1 to 4 s each on 4 vCPUs, summing to 55 s.", "Its runs, timed or not, include those on the perfect crystal, and any on an element, but not those behind its hull of competing phases."]}}